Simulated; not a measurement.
{"formula": "RbCu4F8", "space_group": "C2/m", "property": "band gap", "method": {"name": "HSE06, without phonons or spin–orbit coupling", "program": "The DFT code, with its own PAW data", "known_error": "In our tests on 44 magnetic insulators of 3d metals, HSE06 missed the measured gap, mostly an edge of absorption, by 0.7 eV on average, and was usually too wide."}, "notes": ["The remaining notes are on the crystal's structure and ground state.", "Without a U, r²SCAN can turn an insulating oxide or halide with moments into a metal.", "r²SCAN can give a metal moments that are too large, or that the real one lacks, and can choose the wrong order."], "caution": "The crystal's structure or ground state is in some doubt; see the notes after the results.", "values": {"band_gap_eV": 0.18, "gap_type": null, "least_direct_gap_eV": null, "sizes_of_the_largest_moments_within_atomic_spheres_μB": {"Cu": 0.69}}, "structure": {"cell": {"a": 11.667, "b": 5.919, "c": 7.515, "beta": 118.83}, "sites": [["Rb", "2a", 0, 0, 0], ["Cu", "2c", 0, 0, 0.5], ["Cu", "2d", 0, 0.5, 0.5], ["Cu", "4f", 0.25, 0.25, 0.5], ["F", "4i", 0.2346, 0, 0.6555], ["F", "4i", 0.2601, 0, 0.3357], ["F", "8j", 0.0171, 0.2479, 0.3418]], "relaxed_in": "r²SCAN", "starting_structure": "a calculated one from the Alexandria database"}, "ground_state": {"method": "r²SCAN", "program": "dft", "energy_above_hull_meV_per_atom": 86, "band_gap_eV": 0.0, "magnetic_order": "ferromagnetic", "kind_of_order_is_decided_in_this_method": false}, "notes_on_the_results": {"notes": ["By itself the majority spin has a gap of 5.08 eV, and the minority spin one of 0.18.", "The band edges were sought over the whole zone, but the least direct gap wasn't.", "HSE06's state is the lowest that the DFT code found in a search among other orbitals, spin states and valences, in the ground state's cell and magnetic order.", "It lies 2.4 meV per atom below the state that HSE06 reaches without a search, which has no gap.", "Its electrons have less symmetry than the structure, which wasn't relaxed in that state.", "A distortion would probably widen the gap.", "The search can miss a lower state, and doesn't try orders of the charges or orbitals that need a larger cell.", "The gap is from a k-mesh of 75 points, and is 3% wider on one of 196.", "The remaining notes are on the crystal's structure and ground state.", "The magnetic order is undecided, since the lowest states are too close to rank with confidence.", "The ground state's Fermi level lies less than 0.1 eV above a gap of about 1.2 eV, with 1 electron between them for every 13 atoms."]}, "run_times": {"this_property": ["HSE06 single point (13 atoms, 75 k-points, spin-polarised): 4.5 min on 16 vCPUs (Intel Xeon).", "HSE06 search for a lower state of the electrons (13 atoms, 75 k-points, spin-polarised): 52 min on 16 vCPUs (Intel Xeon).", "HSE06 single point with a search for the band edges (13 atoms, 75 k-points, spin-polarised): 2.4 min on 16 vCPUs (Intel Xeon).", "HSE06 single point with a search for the band edges, on a denser k-mesh (13 atoms, 196 k-points, spin-polarised): 9.2 min on 16 vCPUs (Intel Xeon).", "Together these used 18 vCPU-hours."]}}